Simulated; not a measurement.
{"formula": "BaFeO2Br", "space_group": "C2/m", "property": "relaxed structure and formation energy", "method": {"name": "r²SCAN+U (U = 2.5 eV on Fe)", "program": "dft", "known_error": "On oxides and halides with a U in our tests, it missed measured formation enthalpies by 0.03 eV per atom and volumes by 1% on average. Its competing phases and elements may have used any of our builds. Put on one zero, their energies agreed within 0.13 meV per atom in nine of ten, but about one magnetic run in fifty ended in another state."}, "notes": ["A learned potential took the relaxation's first steps, and DFT finished it. No distortion of lower symmetry was looked for, except any that an order of spins or orbitals brings, so the crystal may be unstable against one.", "The hull is built from a list of measured and predicted phases of these elements, in the same method. Most of those were relaxed by a learned potential and then loosely by DFT, which in a few left the potential's cell as it was.", "The energies of the metals with a U, and of O₂, F₂ and Cl₂, each have a shift that is fitted to measured formation enthalpies.", "A label such as O1 counts that element's sites, in the structure's order.", "The formation energy is relative to bcc Ba, Fe's fitted energy, O₂'s fitted energy and solid Br₂.", "Our list of phases has no other structure of this formula, so none was compared.", "Its gap is called direct or indirect in the zone of the magnetic cell, which is twice as large as the crystal's primitive cell and folds its bands.", "In our tests on oxides, the gap in r²SCAN with a U missed measured ones by 0.5 eV on average, and was about as often too wide as too narrow.", "r²SCAN+U can choose the wrong magnetic order, or give one to a crystal that really has none."], "values": {"formation_energy_eV_per_atom": -2.203, "energy_above_hull_meV_per_atom": 82, "band_gap_eV": 2.52, "gap_is_direct": true, "least_direct_gap_eV": 2.52, "density_g_per_cm3": 4.71, "volume_Å3_per_atom": 21.51, "magnetic_order": "antiferromagnetic", "kind_of_order_is_decided_in_this_method": true, "net_moment_μB_per_formula_unit": 0.0, "dimensions_of_bonding": 3, "is_polar": false, "nearest_neighbours_Å": {"Fe–O": 1.91, "Ba–O": 2.54, "Ba–Br": 3.16}, "neighbours": {"Ba": "3 O (2 at 2.54 and 1 at 2.80 Å) and 4 Br (1 at 3.16, 2 at 3.22 and 1 at 3.54 Å)", "Fe": "5 O at 1.91 to 2.10 Å [distorted FeO₅ square pyramid]", "O1": "3 Fe (1 at 1.95 and 2 at 2.10 Å) and 1 Ba at 2.80 Å", "O2": "2 Fe at 1.91 and 1.99 Å (94° apart) and 2 Ba at 2.54 Å", "Br": "4 Ba (1 at 3.16, 2 at 3.22 and 1 at 3.54 Å)"}, "shortest_distances_of_other_pairs_Å": {"Fe–Fe": 2.84, "Ba–Fe": 3.59}, "lowest_mixture_of_other_formulas": [{"formula": "BaFe4O7", "space_group": "P6_3/m", "share_of_atoms": 0.4, "formation_energy_eV_per_atom": -1.986, "structure_is_from": "the Materials Project"}, {"formula": "Ba3Fe2O5Br2", "space_group": "I2_13", "share_of_atoms": 0.4, "formation_energy_eV_per_atom": -2.454, "structure_is_from": "the Materials Project"}, {"formula": "BaBr2", "space_group": "Pnma", "share_of_atoms": 0.2, "formation_energy_eV_per_atom": -2.547, "structure_is_from": "the Materials Project"}], "energy_above_that_mixture_meV_per_atom": 82}, "structure": {"cell": {"a": 10.283, "b": 4.074, "c": 10.509, "beta": 102.22}, "sites": [["Ba", "4i", 0.0974, 0, 0.2709], ["Fe", "4i", 0.3615, 0, 0.9986], ["O", "4i", 0.1828, 0, 0.0351], ["O", "4i", 0.4789, 0, 0.8702], ["Br", "4i", 0.1636, 0, 0.615]], "relaxed_in": "r²SCAN+U (U = 2.5 eV on Fe)", "before_relaxation": {"source": "a guess, made by putting other elements into a structure that a learned potential had relaxed, and scaling its cell", "space_group": "C2/m", "cell": {"a": 10.571, "b": 4.114, "c": 10.066, "beta": 102.51}, "sites": [["Ba", "4i", 0.1016, 0, 0.2759], ["Fe", "4i", 0.3611, 0, 0.9988], ["O", "4i", 0.1856, 0, 0.0477], ["O", "4i", 0.479, 0, 0.8582], ["Br", "4i", 0.1638, 0, 0.6224]]}}, "notes_on_the_results": {"notes": ["Through its 3 O and 4 Br, Ba shares edges with 5 Ba and 2 Fe, and corners with 4 Ba and 3 Fe. Through its 5 O, Fe shares edges with 2 Ba and 3 Fe, and corners with 3 Ba and 2 Fe (Fe–O–Fe 152°).", "In its magnetic order, a distortion strains the crystal by up to 0.3% and shifts atoms by up to 0.02 Å, which is averaged out in the structure that is given. Before that averaging, Fe has 5 O at 1.91 to 2.12 Å.", "Occupations of the d shells' natural orbitals, out of 1 for each spin, with U = 2.5 eV on Fe: Fe, majority 1.00 × 2, 0.99 × 3 and minority 0.28, 0.22, 0.13 × 2, 0.08."]}, "run_times": {"relaxation_and_ground_state": ["The learned potential PET-OMat, first guess at the structure, which DFT may not use (10 atoms): 7 s on 4 vCPUs (Intel Xeon).", "r²SCAN+U single point, 13 runs (spin-polarised): from 14 s (10 atoms, 48 k-points, light settings) to 29 s (10 atoms, 48 k-points) on 4 vCPUs (Intel Xeon), summing to 4.5 min.", "r²SCAN+U single point, 8 runs (spin-polarised): from 10 s (20 atoms, 30 k-points, light settings) to 42 s (20 atoms, 105 k-points) on 16 vCPUs (Intel Xeon), summing to 2.4 min.", "r²SCAN+U relaxation, 2 runs (spin-polarised, 7 steps): 20 s (10 atoms, 48 k-points) and 38 s (20 atoms, 24 k-points) on 16 vCPUs (Intel Xeon).", "r²SCAN+U single point (10 atoms, 48 k-points, light settings): 12 s on 4 vCPUs (Intel Xeon).", "r²SCAN+U single point with band energies, 3 runs (20 atoms, 105 k-points, spin-polarised): from 55 s (bands at 30 k-points) to 65 s (bands at 71 k-points) on 16 vCPUs (Intel Xeon), summing to 3.1 min.", "Together these used 2.0 vCPU-hours."]}}